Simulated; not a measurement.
{"formula": "K6TlF12", "space_group": "R-3", "property": "magnetic ground state among collinear orders", "method": {"name": "r²SCAN", "program": "dft", "known_error": "On insulators without a U in our tests, it told rightly whether a magnet has a net moment or is an antiferromagnet in 124 of 135, missed measured ordered moments by 0.4 μB on average, and gave an order to 9 of 22 that really have none. Its competing phases and elements may have used any of our builds. Put on one zero, their energies agreed within 0.13 meV per atom in nine of ten, but about one magnetic run in fifty ended in another state."}, "notes": ["The moments are spins alone, and a site's is that within a sphere whose radius is about 0.4 of its atom's shortest bond.", "A label such as F2 counts that element's sites, in the structure's order.", "The values with spin–orbit coupling rest on a further run, with no atom moved and the spins started along c. All the others leave it out.", "Where the moments lie on non-metals, the gap in r²SCAN can be far narrower than a hybrid functional's."], "caution": "Some of these results are doubtful; see the notes after them.", "values": {"magnetic_order": "ferromagnetic", "kind_of_order_is_decided_in_this_method": false, "net_moment_μB_per_formula_unit": 3.0, "magnetisation_T": 0.094, "site_moments_μB": {"F2": 0.48}, "with_spin_orbit": {"sizes_of_spin_moments_μB": {"F": {"from": 0.0, "to": 0.48}}, "net_spin_moment_μB_per_formula_unit": 3.0}, "without_it_on_the_same_k_points": {"sizes_of_spin_moments_μB": {"F": {"from": 0.0, "to": 0.48}}, "net_spin_moment_μB_per_formula_unit": 3.0}, "list_of_orders": [{"order": "parallel spins", "energy_meV_per_magnetic_atom": 0}, {"order": "spins opposed in 2/3 of the F2–F2 pairs at 3.50 Å and none at 6.72 Å", "energy_meV_per_magnetic_atom": 0.1}, {"order": "spins opposed in 1/3 of the F2–F2 pairs at 3.50 Å and all at 6.72 Å", "energy_meV_per_magnetic_atom": 0.2}, {"order": "spins opposed in 1/3 of the F2–F2 pairs at 3.50 Å and 2/3 at 6.72 Å", "energy_meV_per_magnetic_atom": 0.2}]}, "structure": {"cell": {"a": 11.17, "c": 10.273}, "sites": [["K", "18f", 0.0582, 0.4808, 0.321], ["Tl", "3a", 0, 0, 0], ["F", "18f", 0.0397, 0.1835, 0.8908], ["F", "18f", 0.0703, 0.4926, 0.0523]], "relaxed_in": "r²SCAN", "starting_structure": "a calculated one from the Alexandria database"}, "ground_state": {"method": "r²SCAN", "program": "dft", "energy_above_hull_meV_per_atom": 34}, "notes_on_the_results": {"notes": ["By their coarse meshes of k-points, the list's energies can be several meV off.", "The lowest orders that were compared lie within 1 meV per magnetic atom of each other, so in this method the crystal would order only below about 10 K, if at all, unless other pairs of spins couple more strongly.", "The magnetic order is undecided, since the lowest states are too close to rank with confidence. One of them has opposed spins and no net moment, and the values are for another.", "This is the lowest state found from 16 collinear starts. The list's distances and energies, per magnetic atom, are from rougher runs with fewer k-points, on the structure relaxed from parallel spins. With the full k-points, and relaxed only where that promised a gain, the best other state (spins opposed in 1/3 of the pairs at 3.50 Å and all at 6.72 Å) lies 0.2 meV per magnetic atom higher. In the rougher runs, an opposed order at +0.4 meV per magnetic atom has a gap in r²SCAN that is 0.10 eV wider than parallel spins'. The list leaves out further states, from +0.4 up. The atoms that count as magnetic here are half of the F."]}}